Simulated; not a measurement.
{"formula": "In2SnBi2", "space_group": "C2/m", "property": "band gap", "method": {"name": "HSE06, without phonons or spin–orbit coupling, but for the values that name the coupling", "program": "dft", "known_error": "In our tests HSE06 closed several narrow gaps, of up to 0.3 eV, and an optical one of 0.75 eV. A zero can also be false where the real crystal has a lower symmetry."}, "structure": {"cell": {"a": 9.781, "b": 5.609, "c": 11.042, "beta": 105.94}, "sites": [["In", "4i", 0.0465, 0, 0.1424], ["In", "4i", 0.1423, 0, 0.4241], ["Sn", "4i", 0.2359, 0, 0.7077], ["Bi", "4i", 0.3385, 0, 0.0148], ["Bi", "4i", 0.4455, 0, 0.3348]], "relaxed_in": "r²SCAN+rVV10", "starting_structure": "a calculated one from the Alexandria database"}, "values": {"band_gap_eV": 0.0, "band_gap_with_spin_orbit_eV": 0.0}, "ground_state": {"method": "r²SCAN+rVV10", "program": "dft", "energy_above_hull_meV_per_atom": 124, "band_gap_eV": 0.0, "band_gap_with_spin_orbit_eV": 0.0, "magnetic_order": "none"}, "notes_on_the_results": {"notes": ["When HSE06 is made self-consistent with spin–orbit coupling, there is still no gap."]}, "run_times": {"this_property": ["HSE06 single point with band energies (10 atoms, 64 k-points, bands at 11 k-points): 5.3 min on 16 vCPUs (AMD EPYC).", "r²SCAN+SOC single point with band energies (10 atoms, 100 k-points, with a search for the band edges over many further k-points): 55 s on 16 vCPUs (AMD EPYC).", "HSE06+SOC single point with band energies (10 atoms, 64 k-points, bands at 2 k-points): 38 min on 32 vCPUs (AMD EPYC).", "r²SCAN single point (10 atoms, 32 k-points): 9 s on 4 vCPUs (AMD EPYC).", "r²SCAN single point (10 atoms, 324 k-points): 14 s on 16 vCPUs (AMD EPYC).", "r²SCAN single point with band energies (10 atoms, 192 k-points, bands at 219 k-points): 19 s on 16 vCPUs (AMD EPYC).", "Together these used 22 vCPU-hours."]}}